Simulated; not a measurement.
{"formula": "CoS", "space_group": "P6_3/mmc", "property": "a calculation that gave no result", "of": {"calculation": "small strains"}, "method": {"name": "small strains, for the crystal as relaxed in r²SCAN", "program": "The DFT code for the ground state"}, "notes": ["The remaining notes are on the crystal's structure and ground state.", "A real form can lie above another if it is made at high pressure or temperature. DFT can also misrank two forms, as r²SCAN puts rutile above anatase, and hcp Co above bcc.", "A non-collinear magnetic order, of which none was calculated, may be lower.", "Without a U, r²SCAN can turn an insulating sulfide or selenide with moments into a metal, as r²SCAN did GaV₄S₈ in our tests, though most such metals had no gap in HSE06 either.", "r²SCAN can give a metal moments that are too large, or that the real one lacks, and can choose the wrong order."], "caution": "The crystal's structure or ground state is in some doubt; see the notes after the results.", "structure": {"cell": {"a": 3.419, "c": 5.168}, "sites": [["Co", "2a", 0, 0, 0], ["S", "2c", "1/3", "2/3", 0.25]], "relaxed_in": "r²SCAN", "starting_structure": "a calculated one from the Materials Project"}, "ground_state": {"method": "r²SCAN", "program": "dft", "energy_above_hull_meV_per_atom": 139, "magnetic_order": "antiferromagnetic"}, "notes_on_the_results": {"notes": ["A strained cell's electrons did not reach self-consistency.", "The remaining notes are on the crystal's structure and ground state.", "The crystal lies 139 meV per atom above another structure of this formula, one from our own calculations in space group F-43m.", "In its magnetic order, a distortion strains the crystal by up to 0.2% and shifts atoms by up to 0.02 Å, which is averaged out in the structure that is given."]}, "run_times": {"this_calculation": ["r²SCAN relaxation in a fixed cell for the elastic constants, 2 runs (8 atoms, 3,120 k-points, spin-polarised, 3 steps): 5.0 to 5.6 min each on 16 vCPUs (AMD EPYC).", "r²SCAN relaxation in a fixed cell for the elastic constants, with its SCF unconverged, 4 runs (8 atoms, 3,120 k-points, spin-polarised): 8.1 to 17 min each on 16 vCPUs (AMD EPYC), summing to 48 min.", "Together these used 16 vCPU-hours."]}}